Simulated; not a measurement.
{"step": "SiHF* → SiH* + F*", "face": "Pt(111)", "about": "Part of a network of reactions for the thermal atomic layer deposition of Pt on itself. The slab was cut from the crystal at rev-vdW-DF2's lattice (a = 3.954 Å), and is 6.8 Å thick, with its lowest 50% of atoms held. In rev-vdW-DF2's tests of this slab with Cl, CO and an adatom, a finer k-mesh than the energies' moved an energy of adsorption by up to 0.02 eV (1.5%), a wider cell (where the site was the same) by 0.03 eV (1.7%), and more held layers by 0.04 eV (2.7%), where the percentages are of those energies' mean size.", "method": "Plane-wave PAW DFT in our DFT code. rev-vdW-DF2 made the structures and vibrations, from starts that learned potentials proposed, and r²SCAN+rVV10, optB88-vdW and RPBE are single points on those structures. optB88-vdW is close kin to rev-vdW-DF2, so their agreement shows little, and RPBE has no dispersion, so it binds large fragments too weakly. A star marks what is adsorbed. Each fragment is alone in its cell on a clean face, where a film that grows is crowded and rough. Energies are electronic, with no zero-point energy unless they say so. The slab is Pt76, with its lowest 38 atoms held, in a cell of 1.29 nm² by 22.5 Å, with a dipole correction. Its k-mesh is 2×2 shifted for structures and 3×3 shifted for energies, which are extrapolated from a Gaussian smearing of 0.2 eV. Each energy had a search for lower electronic states. rev-vdW-DF2's also tested for a magnet, and the other methods have spin only where it found one. Wavenumbers are with the slab held still, so by the reduced mass the stretch of a bond to one of its atoms is too low, by up to about half where that atom is much the lighter. Reactants and products are each at their lowest found, and apart, from runs that aren't among those timed here. Atoms count as bonded within 1.22 times the sum of their covalent radii plus 0.1 Å, and hollows of different stacking aren't told apart.", "search": "The learned potential PET-MAD began 18 scans and 40 guesses with the bonds half made, and refined the lowest, which it also tried at 24 other places. Another learned potential climbed from 32 copies of the lowest tops. DFT tried 3 of the lowest paths, and a lower one may exist. Moves between sites and conformers are taken to be faster than the step. One calculator jumped between all these structures, which is the likely cause of any warning on its trajectory's energy.", "known_errors": ["Against 15 barriers of small molecules on Ru, Rh, Ir and NiAl, derived from measurements (three are those of functionals that match molecular beams, one of them RPBE), the mean absolute error was 0.41 eV (46% of the mean size) in rev-vdW-DF2, 0.50 (55%) in r²SCAN+rVV10, 0.35 (39%) in optB88-vdW and 0.16 (18%) in RPBE. On average rev-vdW-DF2 put the 7 from the gas 0.56 eV (77%) too low, the 5 splittings on the surface 0.29 eV (31%) too low and the 3 recombinations 0.28 eV (22%) too high. In rev-vdW-DF2, 29 differences between them of over 0.2 eV (0.87 on average) were 58% off, and 86% had the right sign. So rev-vdW-DF2 missed our pass mark (0.2 eV and 25%, with differences under 50% off and 85% right in sign). RPBE met it. Trends between faces are barely tested. No measured case had a halogen, a precursor or a large ligand, or was on Mo or a silicide.", "A random 162 steps were searched again on PET-MAD alone, about three times as hard and from another seed. In rev-vdW-DF2 its top was over 0.1 eV lower (about 14% of a typical barrier) in 24, and that much higher in 11. Only 10 of the lower ones were converged saddles that lead to the products, and those were at most 0.5 eV lower.", "As a test of the program alone, VASP made r²SCAN+rVV10 single points on the same structures for 1099 steps of smaller fragments without spin. Its barriers differed from our DFT code's by a mean 0.004 eV (0.6% of their mean size), and by at most 0.03."], "outcome": "The top is a saddle that was converged on DFT's forces, with a negative curvature along its mode. DFT relaxations from its two sides gave the structures before and after it. Those could stop at 0.05 eV/Å, so either may be a shelf and no true minimum.", "top_above_the_reactants_eV": {"rev-vdW-DF2": 1.76, "r²SCAN+rVV10": 1.67, "optB88-vdW": 1.81, "RPBE": 1.92, "range": "0.25 eV, 14% of their mean size (0.14 eV without RPBE)"}, "reaction_energy_eV": {"rev-vdW-DF2": 1.59, "r²SCAN+rVV10": 1.51, "optB88-vdW": 1.66, "RPBE": 1.69, "range": "0.18 eV, 11% of their mean size (0.15 eV without RPBE)", "signs": "agree"}, "rates": {"about": "By transition-state theory, at kT/h over the highest in free energy of the top and the two sides, with no tunnelling, diffusion or count of equivalent paths. Where two fragments meet, a constant is per site, and is to be multiplied by both coverages. The adsorbate's atoms vibrate harmonically on a rigid slab, with imaginary modes and those under 50 cm⁻¹ raised to that, which understates the entropy of what is loosely bound.", "°C": [200, 300, 400], "forward": {"rev-vdW-DF2_zero_point_change_to_the_top_eV": -0.04, "rev-vdW-DF2_prefactor_over_the_top_at_300_°C_per_s": "1.8e+12", "log10_rate_constant_per_s": {"rev-vdW-DF2": [-6.1, -2.8, -0.6], "r²SCAN+rVV10": [-5.1, -2.0, 0.1], "optB88-vdW": [-6.6, -3.3, -0.9], "RPBE": [-7.8, -4.3, -1.8], "range": [2.7, 2.3, 1.9], "range_without_RPBE": [1.5, 1.3, 1.0]}}, "backward": {"rev-vdW-DF2_zero_point_change_to_the_top_eV": -0.01, "rev-vdW-DF2_prefactor_over_the_top_at_300_°C_per_s": "2.6e+12", "log10_rate_constant_per_s": {"rev-vdW-DF2": [10.7, 11.0, 11.3], "r²SCAN+rVV10": [10.9, 11.1, 11.3], "optB88-vdW": [10.9, 11.2, 11.4], "RPBE": [10.1, 10.5, 10.8], "range": [0.8, 0.7, 0.6], "range_without_RPBE": [0.2, 0.2, 0.1]}}}, "in_rev-vdW-DF2": {"apart": {"SiHF*": "Si to 2 Pt", "F*": "F to 1 Pt", "SiH*": "Si to 3 Pt"}, "along_the_path": {"before": {"eV_against_the_top_on_the_structures_mesh": -1.77, "parting_F1–Si2_Å": 1.61, "bonded": "Si to 3 Pt"}, "top": {"eV_against_the_top_on_the_structures_mesh": 0.0, "parting_F1–Si2_Å": 4.51, "bonded": "F to 2 Pt; Si to 3 Pt"}, "after": {"eV_against_the_top_on_the_structures_mesh": -0.18, "parting_F1–Si2_Å": 5.78, "bonded": "F to 1 Pt; Si to 3 Pt"}}, "at_the_top": {"bonds_to_the_slab_Å": {"F1–Pt(s)": [2.17, 2.31], "Si2–Pt(s)": [2.3, 2.3, 2.3]}, "own_bonds_Å": {"Si2–H3": 1.49}, "bader_charge_e": 0.87, "bader_charges_e": {"F1": -0.57, "Si2": 2.03, "H3": -0.59}, "work_function_eV": {"clean": 5.95, "with_it": 5.79}, "d_band_centre_of_the_bonded_atoms_when_clean_eV": -2.18, "largest_move_of_a_slab_atom_Å": 0.19, "wavenumbers_cm-1": "23 103 248 259 323 396 507 518 2136", "structure_Å": "F1 0.00 0.00 1.69; Si2 -3.04 3.33 1.66; H3 -3.04 3.32 3.16; Pt(s) -1.12 0.78 0.01; Pt(s) 1.52 -0.35 -0.01; Pt(s) -3.75 1.77 0.14; Pt(s) -4.06 4.70 0.12; Pt(s) -1.34 3.58 0.13"}}, "doubts": ["Some of these results are doubtful; see the notes after them."], "notes_on_the_results": {"doubts": ["On a rigid slab the saddle has no imaginary mode, so its lowest one is left out of the rates."]}, "run_times": ["a search for a fragment's poses with the learned potential PET-MAD (79 atoms): 140 s on 16 vCPUs (AMD EPYC).", "a search for a step's saddles with the learned potential PET-MAD (79 atoms): 941 s on 16 vCPUs (Intel Xeon).", "rev-vdW-DF2 search for a saddle and its ends in our DFT code, with the learned potential PET-MAD choosing the steps, 2 runs (79 atoms): 573 to 2,212 s each on 16 vCPUs (AMD EPYC, Intel Xeon).", "rev-vdW-DF2 relaxation of a slab in our DFT code (76 atoms): 85 s on 16 vCPUs (Intel Xeon).", "rev-vdW-DF2 single point on a slab in our DFT code, with a search for lower electronic states, 3 runs (76 to 79 atoms): 46 to 1,384 s each on 16 vCPUs (AMD EPYC, Intel Xeon).", "r²SCAN+rVV10 single point on a slab in our DFT code, with a search for lower electronic states, 2 runs (76 to 79 atoms): 208 to 396 s each on 16 vCPUs (AMD EPYC, Intel Xeon).", "optB88-vdW single point on a slab in our DFT code, with a search for lower electronic states, 2 runs (76 to 79 atoms): 71 to 89 s each on 16 vCPUs (AMD EPYC).", "RPBE single point on a slab in our DFT code, with a search for lower electronic states, 2 runs (76 to 79 atoms): 78 to 79 s each on 16 vCPUs (AMD EPYC, Intel Xeon).", "searches for saddles and their ends with a learned potential, and not DFT (79 atoms): 10 s on one shared H100.", "rev-vdW-DF2 force constants of an adsorbate by finite differences in our DFT code (79 atoms): 586 s on 16 vCPUs (Intel Xeon)."]}